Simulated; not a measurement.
{"title": "The residual resistivity of Ru (hcp) with W on sites of Ru, 12.0 for each 100 of all its sites", "composition, at.%": {"Ru": 88.0, "W": 12.0}, "the perfect crystal": "Ru (hcp), P6_3/mmc (194)", "series": ["The residual resistivity of Ru (hcp) with W on sites of Ru", "The residual resistivity of Ru (hcp) with defects, about 12 for each 100 of all the crystal's sites", "The residual resistivity of metals with W on sites of the host, about 12 for each 100 of all the crystal's sites"], "method": "The Kubo–Greenwood formula, summed by our own script on the levels and velocities of plane-wave PAW DFT in VASP 6.6.1, in r²SCAN, PBEsol and LDA, all on structures that PBEsol relaxed at 400 eV on 2×2×2 k-points. Each method has one self-consistent run on each cell, on 8 other inequivalent k-points, at 400 eV, with a Gaussian smearing of 0.1 eV and the PBE PAW datasets Ru and W. The runs have no spin, and no moments were tried. A periodic cell conducts perfectly by itself, so each one's conductivity, as a mean over directions, was summed with an added scattering rate η of 0.1 to 0.5 eV (a Lorentzian's half width), and fitted to 1/(ρ + aη) + cη. The result is the cells' mean ρ, and the extrapolation is our own. The atoms are at rest, so it leaves out phonons, as well as grain boundaries, surfaces, spin–orbit coupling and localisation beyond the cell.", "structures found by": "Three supercells of different shapes each had 192 Ru sites. In each, 23 random Ru atoms were replaced by W. Each cell was shaken and relaxed on the learned potential PET-MAD, and PBEsol then relaxed its atoms and its cell. The disorder is frozen in, and wasn't annealed. We didn't calculate whether the crystal would hold so much, or would hold it in this form, so a real film may instead have other defects, clusters or a second phase.", "our tests": "We compared about 680 of our results with about 3 defects for each 100 sites, in PBEsol, with the dilute limit by another method and program, which they needn't match exactly. In hosts with ample carriers, about 530 defects with no spin gave a median of 0.99 times that limit, with four fifths between 0.78 and 1.22 times, and all between 0.3 and 2.5. Another 70 weak scatterers, whose limit is under 5 µΩ·cm, gave 0.8 to 2.3 times, and 34 that were run with spin 0.2 to 1.9. In semimetals and other hosts with few carriers, 46 gave 0.1 to 3.3 times. That leaves out the cases that we call unresolved and ten whose guests lay in another place, and no larger amount was compared. The functionals share these errors, so their spread is no bound on them.", "lab check": "This method narrowly passed its lab check on crystals. r²SCAN (or PBEsol, for three with moments) was off by a factor of 1.32 on average, where our limit for passing is 1.35, against the measured residual resistivities of 21 crystals with 2 to 26% of vacancies or solutes. It gave 0.6 to 1.3 times the measured value, but 3.5 times for one nitride whose perfect crystal is unstable. It put in the right order all ten pairs that differ only in amount, and whose measured values differ by over 20%. None had interstitials or exchanged atoms, and none was of NiAl, TiN, Ru, Mo, Rh or Ir.", "results": {"r²SCAN": {"the residual resistivity, in µΩ·cm": 19.0, "the same from each cell alone, µΩ·cm": [18.7, 18.3, 19.9], "the same from η of 0.2 to 0.6 eV, µΩ·cm": 20.3, "the same for the perfect crystal, which should give zero, µΩ·cm": 0.3, "states at the Fermi level, per eV and atom": 0.74, "the perfect crystal's states there": 0.83}, "PBEsol": {"the residual resistivity, in µΩ·cm": 18.5, "the same from each cell alone, µΩ·cm": [18.3, 18.0, 19.3], "the same from η of 0.2 to 0.6 eV, µΩ·cm": 19.9, "the same for the perfect crystal, which should give zero, µΩ·cm": 0.3, "states at the Fermi level, per eV and atom": 0.77, "the perfect crystal's states there": 0.85}, "LDA": {"the residual resistivity, in µΩ·cm": 18.3, "the same from each cell alone, µΩ·cm": [17.9, 17.9, 19.2], "the same from η of 0.2 to 0.6 eV, µΩ·cm": 19.7, "the same for the perfect crystal, which should give zero, µΩ·cm": 0.3, "states at the Fermi level, per eV and atom": 0.77, "the perfect crystal's states there": 0.86}}, "the methods' range, as % of their mean": 4, "the resistivity over the number of defects for each 100 of all the sites, µΩ·cm": {"r²SCAN": 1.6, "PBEsol": 1.5, "LDA": 1.5}, "each element's rough share of the states at the Fermi level within the atoms' spheres, in r²SCAN, %": {"Ru": 90, "W": 10}, "the relaxed cells, in PBEsol": {"density, g/cm³": 13.6, "the perfect crystal's density, g/cm³": 12.7, "swelling over the perfect crystal with as many sites, % by volume (unsure by 0.5 points or more)": 2.0, "the largest principal strain of any cell against the perfect crystal, at equal volumes, % (unsure by up to 2 points)": 0.2, "rms move of the atoms from their sites, Å": 0.03, "shortest and typical distance from an atom of the first element to the nearest of the second, Å": {"W–W": [2.67, 2.75], "W–Ru": [2.57, 2.62], "Ru–Ru": [2.59, 2.62]}}, "the first cell": {"vectors, Å": [[5.4, -9.356, -8.552], [10.801, 0.002, 8.55], [-5.404, -9.358, 8.552]], "atoms, Å": [["Ru", 1.34, -14.83, 1.06], ["Ru", 2.69, -15.59, 3.17], ["Ru", 1.36, -13.28, 3.23], ["Ru", -0.01, -12.48, 5.33], ["Ru", 1.35, -13.25, 7.49], ["Ru", -1.37, -10.13, 5.34], ["Ru", -0.01, -10.92, 7.47], ["Ru", -2.69, -7.8, 5.35], ["Ru", -1.36, -8.58, 7.46], ["Ru", 2.7, -17.17, 1.05], ["Ru", 4.06, -17.94, 3.17], ["Ru", 5.4, -15.58, 7.51], ["Ru", 2.7, -12.49, 1.04], ["Ru", 4.04, -13.24, 3.2], ["Ru", 2.67, -12.47, 5.36], ["Ru", 4.04, -13.25, 7.49], ["Ru", 1.34, -10.11, 1.07], ["Ru", 2.67, -10.92, 3.22], ["Ru", 1.34, -10.13, 5.36], ["Ru", 2.68, -10.93, 7.5], ["Ru", 1.35, -10.16, 9.61], ["Ru", 2.72, -10.91, 11.73], ["Ru", -0.01, -7.8, 1.07], ["Ru", 1.33, -8.58, 3.22], ["Ru", -0.01, -7.8, 5.33], ["Ru", 1.34, -8.58, 7.48], ["Ru", -0.03, -7.8, 9.58], ["Ru", 1.33, -8.58, 11.73], ["Ru", -1.35, -5.46, 5.35], ["Ru", -0.02, -6.25, 7.48], ["Ru", 4.05, -14.82, 1.07], ["Ru", 5.4, -15.6, 3.19], ["Ru", 2.71, -12.48, -3.22], ["Ru", 4.04, -13.26, -1.07], ["Ru", 6.74, -14.81, 5.37], ["Ru", 8.1, -15.59, 7.5], ["Ru", 5.39, -12.5, 1.07], ["Ru", 6.76, -13.26, 3.21], ["Ru", 6.77, -13.26, 7.51], ["Ru", 5.4, -12.48, 9.62], ["Ru", 6.76, -13.25, 11.78], ["Ru", 4.06, -10.14, -3.19], ["Ru", 5.39, -10.93, -1.08], ["Ru", 5.4, -10.92, 3.21], ["Ru", 5.41, -10.91, 7.51], ["Ru", 4.04, -10.15, 9.6], ["Ru", 5.41, -10.91, 11.75], ["Ru", 2.69, -7.8, -3.22], ["Ru", 4.03, -8.58, -1.07], ["Ru", 2.67, -7.79, 1.07], ["Ru", 2.69, -7.79, 5.38], ["Ru", 4.03, -8.58, 7.5], ["Ru", 4.08, -8.58, 11.76], ["Ru", 9.45, -17.95, 7.48], ["Ru", 1.35, -5.46, 1.07], ["Ru", 2.67, -6.23, 3.2], ["Ru", 1.33, -5.46, 5.32], ["Ru", 2.68, -6.24, 7.49], ["Ru", 6.72, -14.83, 1.03], ["Ru", 8.1, -15.57, 3.2], ["Ru", 0.0, -3.12, 1.07], ["Ru", 1.34, -3.89, 3.18], ["Ru", 5.39, -12.48, -3.23], ["Ru", 6.74, -13.27, -1.1], ["Ru", 9.45, -14.82, 9.63], ["Ru", 0.0, -15.58, 3.2], ["Ru", 8.11, -12.44, 5.35], ["Ru", 9.44, -13.23, 7.52], ["Ru", 8.09, -12.46, 9.64], ["Ru", -1.37, -13.27, 3.22], ["Ru", 6.74, -10.13, 1.08], ["Ru", 8.08, -10.92, 3.23], ["Ru", 6.76, -10.11, 5.37], ["Ru", 8.08, -10.92, 7.5], ["Ru", 6.76, -10.13, 9.65], ["Ru", 8.09, -10.92, 11.76], ["Ru", 6.77, -10.14, 13.9], ["Ru", -2.7, -10.91, 7.47], ["Ru", 5.38, -7.78, -3.22], ["Ru", 5.4, -7.79, 1.06], ["Ru", 6.77, -8.58, 3.19], ["Ru", 5.41, -7.8, 5.35], ["Ru", 6.77, -8.58, 7.5], ["Ru", 5.42, -7.8, 9.63], ["Ru", 6.77, -8.57, 11.78], ["Ru", 5.42, -7.8, 13.9], ["Ru", -4.05, -8.58, 7.49], ["Ru", 4.05, -5.46, -3.2], ["Ru", 5.39, -6.21, -1.06], ["Ru", 4.04, -5.45, 1.06], ["Ru", 4.02, -5.46, 5.32], ["Ru", 4.06, -5.48, 9.63], ["Ru", 5.41, -6.24, 11.74], ["Ru", 10.81, -15.59, 7.48], ["Ru", -2.7, -12.46, 5.34], ["Ru", 4.05, -3.91, -1.09], ["Ru", 2.7, -3.11, 1.07], ["Ru", 4.03, -3.89, 3.18], ["Ru", 2.69, -3.12, 5.33], ["Ru", 4.03, -3.9, 7.45], ["Ru", 9.44, -13.25, 3.21], ["Ru", 1.35, -0.8, 1.04], ["Ru", 2.7, -1.56, 3.18], ["Ru", 6.75, -10.15, -3.23], ["Ru", 8.08, -10.93, -1.09], ["Ru", -0.02, -17.15, 1.06], ["Ru", 10.83, -12.49, 5.35], ["Ru", 1.37, -13.26, -1.07], ["Ru", 9.43, -10.13, 1.09], ["Ru", 9.42, -10.11, 5.36], ["Ru", 9.43, -10.13, 9.63], ["Ru", -0.01, -10.9, 3.2], ["Ru", 9.45, -8.57, -1.04], ["Ru", 8.1, -7.79, 1.08], ["Ru", 9.45, -8.56, 3.23], ["Ru", 8.09, -7.78, 5.35], ["Ru", 9.45, -8.55, 7.5], ["Ru", 8.11, -7.8, 9.62], ["Ru", -1.36, -8.57, 3.22], ["Ru", 1.32, -14.82, 5.35], ["Ru", 8.09, -6.22, -1.05], ["Ru", 6.75, -5.45, 1.07], ["Ru", 8.13, -6.24, 3.21], ["Ru", 6.77, -5.44, 5.35], ["Ru", 8.12, -6.24, 7.5], ["Ru", 6.78, -5.48, 9.62], ["Ru", 8.12, -6.24, 11.77], ["Ru", 12.17, -14.82, 5.34], ["Ru", 2.71, -15.6, -1.08], ["Ru", 5.39, -3.13, 1.05], ["Ru", 5.41, -3.14, 5.34], ["Ru", 6.78, -3.89, 7.46], ["Ru", 12.18, -13.25, 3.22], ["Ru", -1.37, -10.13, 9.59], ["Ru", 5.38, -1.56, 3.18], ["Ru", 9.42, -10.14, -3.24], ["Ru", 12.19, -10.1, 5.33], ["Ru", 2.7, -10.95, -1.09], ["Ru", 10.79, -7.78, 1.11], ["Ru", 12.15, -8.55, 3.21], ["Ru", 10.8, -7.78, 5.35], ["Ru", 1.34, -8.56, -1.07], ["Ru", 9.46, -5.45, 1.08], ["Ru", 10.81, -6.22, 3.21], ["Ru", 9.46, -5.46, 5.34], ["Ru", 10.8, -6.24, 7.49], ["Ru", 9.46, -5.46, 9.62], ["Ru", -0.01, -6.24, 3.21], ["Ru", 2.7, -12.48, 9.62], ["Ru", 9.47, -3.9, 3.2], ["Ru", 8.12, -3.12, 5.35], ["Ru", 9.45, -3.91, 7.5], ["Ru", 8.11, -3.1, 9.63], ["Ru", -1.35, -3.91, 3.21], ["Ru", 8.12, -1.56, 7.49], ["Ru", 12.18, -10.14, 1.09], ["Ru", 13.53, -10.93, 3.22], ["Ru", 5.4, -17.16, 5.33], ["Ru", 13.52, -7.79, 1.08], ["Ru", 4.03, -8.59, -5.35], ["Ru", 6.75, -14.81, 9.66], ["Ru", 13.5, -6.23, 3.22], ["Ru", 12.16, -5.46, 5.34], ["Ru", 2.71, -6.24, -1.09], ["Ru", 10.81, -3.12, 5.33], ["Ru", 4.06, -10.15, 13.89], ["Ru", 10.8, -1.54, 7.47], ["Ru", 14.85, -10.14, 1.09], ["Ru", 5.39, -10.93, -5.36], ["W", 0.01, -12.49, 1.14], ["W", 4.07, -14.82, 5.34], ["W", 5.44, -12.48, 5.37], ["W", 4.03, -10.16, 1.01], ["W", 4.0, -10.14, 5.37], ["W", 4.0, -8.56, 3.2], ["W", 2.7, -7.8, 9.62], ["W", 8.14, -17.16, 5.27], ["W", 6.73, -8.59, -1.05], ["W", 5.38, -6.2, 3.24], ["W", 5.39, -6.23, 7.49], ["W", 9.49, -14.79, 5.38], ["W", 8.06, -12.46, 1.05], ["W", 6.73, -8.59, -5.39], ["W", 10.8, -10.89, 3.27], ["W", 10.8, -10.9, 7.42], ["W", 8.13, -7.82, -3.21], ["W", 6.77, -3.86, 3.19], ["W", 10.85, -12.53, 1.07], ["W", 10.76, -10.92, -1.05], ["W", 6.77, -0.83, 5.26], ["W", 12.15, -8.53, -0.99], ["W", 1.36, -3.9, -1.07]]}, "run_times": ["relaxations with the learned potential PET-MAD, and not DFT, 4 runs (192 atoms): 22 to 36 s each on 4 vCPUs (AMD EPYC, Intel Xeon).", "PBEsol relaxation, in VASP, 4 runs (192 atoms): 1,174 to 2,137 s each on 32 vCPUs (AMD EPYC, Intel Xeon).", "r²SCAN single point with optical matrix elements, in VASP, 6 runs (192 atoms): 1,785 to 3,545 s each on 32 vCPUs (AMD EPYC, Intel Xeon).", "PBEsol single point with optical matrix elements, in VASP, 6 runs (192 atoms): 1,512 to 6,254 s each on 32 vCPUs (AMD EPYC, Intel Xeon).", "LDA single point with optical matrix elements, in VASP, 6 runs (192 atoms): 1,938 to 3,692 s each on 32 vCPUs (AMD EPYC)."]}